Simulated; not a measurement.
{"formula": "RbMgPuSe3", "space_group": "Cmcm", "property": "magnetic ordering temperature, exchange couplings and magnons", "method": {"name": "r²SCAN+rVV10 fit to collinear orders' energies, with a classical Monte Carlo", "program": "The DFT code and UppASD 6.0.2", "known_error": "Our tests had too few crystals with such spins to give its error."}, "notes": ["These values belong to the calculated collinear order, which may well not be the real one, and another order would have others.", "The couplings are from the energies of collinear orders, with the relaxed crystal held. 12 runs were made, in cells of up to 24 atoms. The k-meshes have 12 to 24 points.", "The Curie–Weiss temperature is much rougher than an ordering temperature, and can have the wrong sign where couplings compete.", "With the same couplings, quantum spins S would have mean-field and Curie–Weiss temperatures (S + 1)/S times as large as these classical ones.", "The remaining notes are on the crystal's structure and ground state.", "A partly filled 5f shell has several states in r²SCAN, and a calculation can end in one that is up to 0.1 eV per atom above the lowest, with another gap and another ranking of the magnetic orders.", "r²SCAN puts the filled 5f levels of plutonium too high and the empty ones too low, so the real gap may be much wider than r²SCAN's.", "With spin–orbit coupling a gap in r²SCAN+rVV10 is usually too narrow, so it needn't be nearer the real one than the gap without.", "r²SCAN+rVV10 can choose the wrong magnetic order, or give one to a crystal that really has none."], "caution": "Some of these results are doubtful; see the notes after them.", "values": {"neel_temperature_K": null}, "structure": {"cell": {"a": 4.345, "b": 14.863, "c": 11.292}, "sites": [["Rb", "4c", 0, 0.2567, 0.25], ["Mg", "4c", 0, 0.5357, 0.25], ["Pu", "4a", 0, 0, 0], ["Se", "4c", 0, 0.9387, 0.25], ["Se", "8f", 0, 0.3751, 0.5594]], "relaxed_in": "r²SCAN+rVV10", "starting_structure": "a calculated one from the Alexandria database"}, "ground_state": {"method": "r²SCAN+rVV10", "program": "dft", "energy_above_hull_meV_per_atom": 36, "magnetic_order": "antiferromagnetic"}, "notes_on_the_results": {"notes": ["Because of the f moments of Pu, none of the figures below is given as a value.", "They are fitted to E = −Σ J e·e over pairs of unit vectors, so a positive J favours parallel spins. There are 4 couplings, out to 7.7 Å, which take in those of longer bonds. Of the couplings, 1 is too small to tell from none, and taken as none. The model lacks a coupling between spins two steps apart along a row of neighbours, at 8.7 Å, which no order in a merely doubled cell can show. The fit misses the energies by 0.05 meV per spin, where those energies span 3.0 meV per spin. So large a misfit could hide weak couplings that matter, so the results are rough. The spins are Pu 5.0 μB, by the orders' net moments. Spin–orbit coupling is left out, and the functional describes the f moments of Pu badly, so what follows may be far from the truth.", "The chief couplings in meV, each with the first atom's number of such neighbours and how their spins lie: Pu–Pu −1.37 (2 at 4.34 Å, opposed), +0.11 (2 at 5.65 Å, half opposed), +0.05 (4 at 7.12 Å, half opposed).", "All of one atom's couplings add up to: Pu +2.74 meV. In such a sum each counts as positive where it favours this order. In the model, parallel spins lie 2.5 meV per spin above this order, with the structure held.", "Cooled in UppASD, the model ends in a spiral or canted state, 0.02 meV per spin below this order. That gain is 1.2% of the cooled state's energy. In that state the Pu–Pu pairs at 5.65 Å that are opposed in this order have a mean cosine of +1.00, and the Pu–Pu pairs at 7.12 Å that are parallel in this order have a mean cosine of −1.00. The gain is under twice what the fit misses its own energies by, so it doesn't show which state is really lower.", "In a classical Monte Carlo (UppASD) the cooled state orders at 0.75 K, against 11 K in mean field. That state isn't the collinear order that was calculated. In two directions or three the order has next to no stiffness against a slow twist, since its couplings are weak there, or cancel. The Monte Carlo's figure then rests on what little holds the order together, and on the shape of the sample that was simulated, so it isn't given as a value. Whether and where the real crystal orders would also depend on quantum fluctuations and on the anisotropy, which is left out. The Curie–Weiss temperature is −9.1 K for these classical spins.", "The remaining notes are on the crystal's structure and ground state.", "The ground state's moments on plutonium are the spins alone, without the orbital moments that spin–orbit coupling brings. The real moments on plutonium, and their order, may be quite different, or they may vanish.", "The ground state's band edges weren't searched for again with spin–orbit coupling, so its gap with that may be too wide."]}, "run_times": {"this_property": ["r²SCAN+rVV10 single point, 7 runs (24 atoms, spin-polarised): from 41 s (12 k-points) to 8.9 min (15 k-points) on 16 vCPUs, summing to 15 min.", "r²SCAN+rVV10 single point, 5 runs (spin-polarised): from 2.4 min (12 atoms, 24 k-points) to 7.5 min (24 atoms, 12 k-points) on 4 vCPUs (Intel Xeon), summing to 27 min.", "UppASD, classical Heisenberg Monte Carlo temperature scan with the model's ground state (4 spins and 16 couplings per cell, supercells of some thousands of spins): 64 s on 16 vCPUs (Intel Xeon).", "Together these used 6.2 vCPU-hours."]}}